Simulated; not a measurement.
{"formula": "NaClO4·2H2O", "space_group": "P-1", "property": "Raman spectrum", "method": {"name": "harmonic modes at Γ, from force constants by displacements in r²SCAN+rVV10, and Born charges and Raman tensors by perturbation theory in r²SCAN, with Placzek's formula for a powder's areas at 532 nm and 300 K, off resonance", "program": "The DFT code, with our own scripts for the modes, their symmetries and their areas", "known_error": "In our tests on 40 insulators, half of 110 measured Raman lines were met within 1.4%, and nine in ten within 7%; the line of largest area was the one that is measured strongest in 8 of 10 crystals (whose spectra we took from memory), and no efficiency was set against a measured one."}, "notes": ["Strongest means of largest area. Widths aren't calculated, and a narrow line may stand taller.", "Only a few kinds of bond are examined in naming a mode's motion, so it may also stretch others.", "The remaining notes are on the crystal's structure and ground state.", "The gap in r²SCAN+rVV10 is typically 20 to 30% too narrow, by our tests."], "caution": "Some of these results are doubtful; see the notes after them.", "values": {"lines_allowed_by_symmetry": 36, "strongest_line_cm-1": 944, "strongest_line_percent_of_area": 27, "strongest_line_efficiency_1e-9_per_cm_per_sr": 66, "total_efficiency_1e-9_per_cm_per_sr": 240, "lines": [{"frequency_cm-1": 33, "symmetry": "Ag", "area_percent_of_strongest": null, "kinetic_energy_and_motion": "O 74%"}, {"frequency_cm-1": 63, "symmetry": "Ag", "area_percent_of_strongest": 9, "kinetic_energy_and_motion": "O 67%, Cl 30%; shifts ClO₄ groups"}, {"frequency_cm-1": 81, "symmetry": "Ag", "area_percent_of_strongest": 3, "kinetic_energy_and_motion": "O 71%, Cl 25%; shifts ClO₄ groups"}, {"frequency_cm-1": 89, "symmetry": "Ag", "area_percent_of_strongest": 1, "kinetic_energy_and_motion": "O 80%, Cl 17%"}, {"frequency_cm-1": 98, "symmetry": "Ag", "area_percent_of_strongest": 1, "kinetic_energy_and_motion": "O 63%, Na 26%"}, {"frequency_cm-1": 110, "symmetry": "Ag", "area_percent_of_strongest": 5, "kinetic_energy_and_motion": "O 63%, Na 31%"}, {"frequency_cm-1": 128, "symmetry": "Ag", "area_percent_of_strongest": 2, "kinetic_energy_and_motion": "O 84%; turns ClO₄ groups"}, {"frequency_cm-1": 156, "symmetry": "Ag", "area_percent_of_strongest": 4, "kinetic_energy_and_motion": "O 77%"}, {"frequency_cm-1": 165, "symmetry": "Ag", "area_percent_of_strongest": 3, "kinetic_energy_and_motion": "O 72%; shifts H₂O groups"}, {"frequency_cm-1": 167, "symmetry": "Ag", "area_percent_of_strongest": 4, "kinetic_energy_and_motion": "O 61%, Na 28%; shifts H₂O groups"}, {"frequency_cm-1": 188, "symmetry": "Ag", "area_percent_of_strongest": 2, "kinetic_energy_and_motion": "O 79%; shifts H₂O groups"}, {"frequency_cm-1": 213, "symmetry": "Ag", "area_percent_of_strongest": 2, "kinetic_energy_and_motion": "O 60%, Na 33%"}, {"frequency_cm-1": 246, "symmetry": "Ag", "area_percent_of_strongest": "<1", "kinetic_energy_and_motion": "O 55%, Na 42%"}, {"frequency_cm-1": 266, "symmetry": "Ag", "area_percent_of_strongest": 2, "kinetic_energy_and_motion": "O 63%, Na 26%; shifts H₂O groups"}, {"frequency_cm-1": 302, "symmetry": "Ag", "area_percent_of_strongest": "<1", "kinetic_energy_and_motion": "Na 51%, O 43%"}, {"frequency_cm-1": 375, "symmetry": "Ag", "area_percent_of_strongest": 10, "kinetic_energy_and_motion": "H 80%, O 17%; turns H₂O groups"}, {"frequency_cm-1": 398, "symmetry": "Ag", "area_percent_of_strongest": 20, "kinetic_energy_and_motion": "H 84%, O 15%; turns H₂O groups"}, {"frequency_cm-1": 447, "symmetry": "Ag", "area_percent_of_strongest": 11, "kinetic_energy_and_motion": "O 80%, H 20%; bends ClO₄ groups"}, {"frequency_cm-1": 468, "symmetry": "Ag", "area_percent_of_strongest": 14, "kinetic_energy_and_motion": "O 81%, H 18%; bends ClO₄ groups"}, {"frequency_cm-1": 477, "symmetry": "Ag", "area_percent_of_strongest": 2, "kinetic_energy_and_motion": "H 73%, O 27%; turns H₂O groups"}, {"frequency_cm-1": 504, "symmetry": "Ag", "area_percent_of_strongest": 4, "kinetic_energy_and_motion": "H 79%, O 18%; turns H₂O groups"}, {"frequency_cm-1": 588, "symmetry": "Ag", "area_percent_of_strongest": 5, "kinetic_energy_and_motion": "H 62%, O 30%; turns H₂O groups"}, {"frequency_cm-1": 614, "symmetry": "Ag", "area_percent_of_strongest": 8, "kinetic_energy_and_motion": "O 61%, H 24%; bends ClO₄ groups"}, {"frequency_cm-1": 627, "symmetry": "Ag", "area_percent_of_strongest": 8, "kinetic_energy_and_motion": "O 77%, Cl 18%; bends ClO₄ groups"}, {"frequency_cm-1": 650, "symmetry": "Ag", "area_percent_of_strongest": 7, "kinetic_energy_and_motion": "O 55%, H 32%; bends ClO₄ groups"}, {"frequency_cm-1": 659, "symmetry": "Ag", "area_percent_of_strongest": "<1", "kinetic_energy_and_motion": "H 72%, O 25%; turns H₂O groups"}, {"frequency_cm-1": 944, "symmetry": "Ag", "area_percent_of_strongest": 100, "kinetic_energy_and_motion": "O 98%; stretches Cl–O symmetrically"}, {"frequency_cm-1": 1069, "symmetry": "Ag", "area_percent_of_strongest": 9, "kinetic_energy_and_motion": "O 56%, Cl 43%; stretches Cl–O antisymmetrically"}, {"frequency_cm-1": 1127, "symmetry": "Ag", "area_percent_of_strongest": 8, "kinetic_energy_and_motion": "O 55%, Cl 44%; stretches Cl–O antisymmetrically"}, {"frequency_cm-1": 1159, "symmetry": "Ag", "area_percent_of_strongest": 10, "kinetic_energy_and_motion": "O 56%, Cl 44%; stretches Cl–O antisymmetrically"}, {"frequency_cm-1": 1645, "symmetry": "Ag", "area_percent_of_strongest": 1, "kinetic_energy_and_motion": "H 93%; bends H₂O groups"}, {"frequency_cm-1": 1674, "symmetry": "Ag", "area_percent_of_strongest": 2, "kinetic_energy_and_motion": "H 93%; bends H₂O groups"}, {"frequency_cm-1": 3606, "symmetry": "Ag", "area_percent_of_strongest": 30, "kinetic_energy_and_motion": "H 95%; stretches O–H"}, {"frequency_cm-1": 3632, "symmetry": "Ag", "area_percent_of_strongest": 48, "kinetic_energy_and_motion": "H 95%; stretches O–H"}, {"frequency_cm-1": 3744, "symmetry": "Ag", "area_percent_of_strongest": 22, "kinetic_energy_and_motion": "H 94%; stretches O–H"}, {"frequency_cm-1": 3752, "symmetry": "Ag", "area_percent_of_strongest": 15, "kinetic_energy_and_motion": "H 94%; stretches O–H"}], "optical_modes_by_where_symmetry_allows_them": {"Raman": "36Ag", "infrared": "33Au"}, "mean_electronic_permittivity": 2.09}, "structure": {"cell": {"a": 6.012, "b": 6.895, "c": 7.399, "alpha": 63.9, "beta": 84.4, "gamma": 68.81}, "sites": [["Na", "2i", 0.2067, 0.1092, 0.0121], ["H", "2i", 0.1463, 0.6947, 0.3107], ["H", "2i", 0.2711, 0.6107, 0.1544], ["H", "2i", 0.4523, 0.1743, 0.6405], ["H", "2i", 0.4478, 0.929, 0.7257], ["Cl", "2i", 0.2218, 0.6451, 0.7242], ["O", "2i", 0.0303, 0.8432, 0.7263], ["O", "2i", 0.1612, 0.7465, 0.1664], ["O", "2i", 0.1542, 0.5675, 0.5929], ["O", "2i", 0.2816, 0.4581, 0.9269], ["O", "2i", 0.4335, 0.7068, 0.6528], ["O", "2i", 0.4529, 0.0439, 0.7661]], "relaxed_in": "r²SCAN+rVV10", "starting_structure": "a calculated one from the Materials Project"}, "ground_state": {"method": "r²SCAN+rVV10", "program": "dft", "energy_above_hull_meV_per_atom": 32, "magnetic_order": "none"}, "notes_on_the_results": {"notes": ["Its lines under 50 cm⁻¹ aren't counted among the strongest, in the shares or in the efficiencies. They lie close to the laser's own line, and their areas go nearly as the inverse square of an unsure frequency. As calculated, and in percent of the strongest line above 50 cm⁻¹, the area is 47 at 33 cm⁻¹.", "In the vibration at 944 cm⁻¹, with the largest move of an atom taken as 0.1 Å, the first-order changes of length include +0.06 to +0.11 Å for Cl–O (1.44 to 1.46 Å long, and changing most at 1.46) and −0.05 to 0.00 Å for Na–O (2.33 to 2.40 Å long, and changing most at 2.36).", "For the three strongest lines above 50 cm⁻¹, the sites with at least 15% of the kinetic energy are: O5 (35%), O4 (24%), O3 (21%) and O1 (19%) in the Ag line at 944 cm⁻¹; H1 (87%) in the Ag line at 3632 cm⁻¹; H4 (88%) in the Ag line at 3606 cm⁻¹. An element's sites are numbered in the structure's order.", "In its harmonic spectrum, by frozen waves, a mode at Γ or on the zone's boundary is too soft, beside the calculation's noise, to be sure of its frequency or that it's real."]}, "run_times": {"this_property": ["r²SCAN+rVV10 finite-difference Γ-point phonons with their ground state (24 atoms, 48 k-points): 3.9 min on 16 vCPUs (AMD EPYC).", "r²SCAN DFPT permittivity and Born charges with their ground state (24 atoms, 48 k-points, further k-points of its own for the field's response): 15 s on 16 vCPUs (AMD EPYC).", "r²SCAN DFPT Raman tensors and χ⁽²⁾ with their ground state (24 atoms, 3×3×3 k-mesh, further k-points of its own for the field's response): 76 s on 16 vCPUs (Intel Xeon).", "Together these used 87 vCPU-minutes."]}}